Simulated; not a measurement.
{"formula": "Mn3CoNi12", "space_group": "P4/mmm", "property": "electric field gradients and quadrupole couplings", "method": {"name": "r²SCAN", "program": "dft", "known_error": "In our tests on 74 crystals, none a known magnet or with a U, 83 quadrupole couplings lay typically 10% from the measured ones, but small ones can be far off, and in four salts with nearly degenerate d orbitals Fe's Mössbauer splittings were mostly 1.6 to 3 times too large."}, "notes": ["The gradients are those of the magnetic state, whose order, uneven filling of the orbitals or slight distortion can give a site a gradient or an asymmetry that the structure's symmetry forbids.", "The remaining notes are on the crystal's structure and ground state.", "r²SCAN puts the magnetic metals Cr, Fe and Co too low in energy beside many of their compounds, so one that has been made can seem unstable, most of all where that element is among its competing phases.", "r²SCAN can give a metal moments that are too large, or that the real one lacks, and can choose the wrong order."], "caution": "Some of these results are doubtful; see the notes after them.", "structure": {"cell": {"a": 3.534, "c": 14.146}, "sites": [["Mn", "1a", 0, 0, 0], ["Mn", "2g", 0, 0, 0.2509], ["Co", "1b", 0, 0, 0.5], ["Ni", "1c", 0.5, 0.5, 0], ["Ni", "1d", 0.5, 0.5, 0.5], ["Ni", "2h", 0.5, 0.5, 0.2531], ["Ni", "4i", 0, 0.5, 0.126], ["Ni", "4i", 0, 0.5, 0.3797]], "relaxed_in": "r²SCAN", "starting_structure": "a calculated one from the Alexandria database"}, "values": {"sites": null}, "ground_state": {"method": "r²SCAN", "program": "dft", "energy_above_hull_meV_per_atom": 2, "magnetic_order": "ferromagnetic"}, "notes_on_the_results": {"notes": ["The gradients are for atoms at rest. Vzz is the tensor's principal value of largest size, in 10²¹ V/m², and η its asymmetry. C_Q is the size of eQVzz/h, for ⁵⁹Co, which has spin 7/2 and Q = +420 mb (Stone, IAEA, INDC(NDS)-0833, 2021). A site's number counts its element's sites in the structure's order. None is given as a value, since a gradient at Co didn't settle.", "The gradient at Co didn't settle, since its Vzz of about +1.34 changes by 0.94 on a coarser mesh of k-points.", "Vzz at other sites: Mn1 +0.06, Mn2 −0.04, Ni1 +1.34, Ni2 +0.10, Ni3 +1.31, Ni4 +1.25, Ni5 +1.23. Vzz at Mn1 and Ni2 is unsure, since it changes much with the k-points.", "At another element's site that isn't called unsure, a coarser mesh of k-points may change the gradient by up to a quarter, or by 0.04 × 10²¹ V/m² where it is small."]}, "run_times": {"this_property": ["r²SCAN single point with electric field gradients, with its SCF unconverged, 2 runs (16 atoms, 1,014 k-points, spin-polarised): 3.4 to 8.0 min each on 16 vCPUs (AMD EPYC).", "r²SCAN single point with electric field gradients (16 atoms, 1,014 k-points, spin-polarised): 9.8 min on 32 vCPUs (Intel Xeon).", "r²SCAN single point with electric field gradients (16 atoms, 484 k-points, spin-polarised): 52 s on 16 vCPUs (AMD EPYC).", "Together these used 8.5 vCPU-hours."]}}